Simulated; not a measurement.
{"material": "amorphous SiO₂/largely crystalline HfO₂ with an oxide layer of 50% Nb and 50% Zr, at 10.9×10¹⁴ cations/cm²", "family": "thinner and thicker dipole layers between amorphous silica and largely crystalline hafnia", "design": {"dopant": "Zr", "codopant": "Nb", "share": 50, "cations": 12}, "added_cations_1e14_per_cm2": {"Nb": 5.44, "Zr": 5.44}, "method": "Learned potentials made this structure. NEP89 quenched the two films, and PET-MAD relaxed them, and then, with every mass set to 25 u, melted the middle of the stack at 5000 K, held it at 3200 K for 4.5 ps, cooled it to 1400 K in 9 ps and then to 100 K, and relaxed it. r²SCAN at 500 eV (PAW, Γ point, dipole correction) then relaxed it for up to 12 steps, towards 0.12 eV/Å. Atoms tagged 0 stayed where the potentials put them, and those tagged 2 moved as one body. The undoped stacks' and crystalline oxides' values were calculated beforehand in the DFT code, with the same PAW files. A threshold shift is the vacuum step of a blank, which is the same stack with a layer of HfO₂, less this stack's. The blank's layer has as many cations as this one. What HSE06 adds to the blank is taken from a blank with eight. No cell was tested for whether bonds still join the silica to the hafnia.", "check_against_measurements": "At this dose the method failed its check. With La, Al and Y, mean shifts from the blank were 0.37 V off, where predicting no shift gives 0.29, though the three came out in the measured order. From the stack with no layer, which wasn't the check's zero, they were 0.20 V off. The measured values were interpolated or scaled from other doses, and the other elements and quantities are unchecked at this one. No measured shift was compared for Nb. No measured shift was compared for Zr.", "limits": "There is no silicon channel, gate metal or fixed charge, and the layer was put at the interface by hand. The potentials have no explicit long-range electrostatics. PET-MAD's energies favour large dipoles more than r²SCAN's do, so it probably exaggerates differences between layers. The slab's free faces can set its gap. The melt's height is fixed by an assumed volume for each oxide, which the added thickness mostly repeats.", "note": "This is one small glass. Its step scatters from glass to glass by 0.6 to 1.2 V, depending on the layer, so only the mean of many is a prediction. A state's shares are as the DFT code divides it among the atoms, and another division would give other shares.", "zero_of_the_shifts": "The blank only adds HfO₂ to HfO₂, which should shift nothing, yet its vacuum step lies 0.41 ± 0.05 V from that of the stack with no layer, for an unknown cause. So the zero of these shifts is unsure by about that much, and those from the blank were mostly more negative than the measured ones. This layer's mean shift is negative from the blank and positive from the stack with no layer, so the calculation doesn't show which way it moves a threshold.", "threshold_shift_of_all_cells_V": {"mean": -0.252, "standard_error": 0.07, "cells": 127, "mean_from_the_stack_with_no_layer": 0.148}, "r2SCAN": {"vacuum_step_hafnia_less_silica_eV": -1.236, "slab_gap_eV": 3.289, "highest_filled_state_shares": {"O": 0.95, "Si": 0.0, "Hf": 0.05, "Zr": 0.0, "Nb": 0.0}, "lowest_empty_state_shares": {"O": 0.31, "Si": 0.0, "Hf": 0.01, "Zr": 0.06, "Nb": 0.62}, "threshold_shift_V": -0.595, "largest_force_left_eV_per_angstrom": 0.118, "dopants": {"Nb": {"effective_coordination_number": 4.94, "oxygen_bond_angstrom": 1.938, "share_of_its_oxygens_on_Si": 0.19, "share_of_its_oxygens_on_Hf": 0.19}, "Zr": {"effective_coordination_number": 5.2, "oxygen_bond_angstrom": 2.068, "share_of_its_oxygens_on_Si": 0.04, "share_of_its_oxygens_on_Hf": 0.38}}, "Si_O_Si_bridges": 45, "oxygens_on_one_Si": 6, "O_O_bonds": 0}, "structure_from_the_learned_potentials": {"cell_angstrom": [10.5, 10.5, 31.0], "elements": "O Si O Si O O O Si Si Si Si O O O O O O O Si O O O O O O O O Si Si O O O Si Si Si Si O O O O O Si O Si Si O O Si O O O Si Si Si O O Si O O O O O O O O O O Si Si O O Si O O O Hf Hf O O O O Hf Hf O O Hf O O O Hf Hf O Hf O O O O O O Hf Hf Hf O Hf Hf O O O O O O O O O Hf Hf Hf O O O O Hf Hf O O O Hf O O Hf O Hf Hf O Hf O O O O Hf O O O O Zr Zr O O O O Zr O Nb Nb Zr Nb O O O O O O O O O Zr Nb O Nb O O Zr O O O O O O Nb O O O O", "tags": "000111001000100001110011001000101100001100001110000111111100111110111110122111221122221221111121112222111211111111122221222222111121212122122222111111111111111111111111111111111111111", "positions_angstrom": [[5.39, 8.342, 5.829], [2.246, 3.444, 5.913], [2.34, 6.485, 7.897], [1.766, 8.703, 11.719], [9.181, 5.242, 10.718], [6.412, 1.769, 15.411], [1.194, 2.421, 5.195], [0.856, 8.887, 6.411], [7.846, 4.642, 10.048], [4.861, 2.137, 6.528], [2.404, 6.354, 6.268], [0.125, 1.775, 7.52], [9.413, 9.559, 10.454], [1.341, 10.381, 5.974], [5.27, 7.155, 8.145], [6.27, 3.005, 6.539], [5.158, 4.375, 8.388], [3.215, 3.787, 9.936], [1.404, 1.331, 11.305], [5.737, 6.581, 12.735], [3.773, 2.955, 5.62], [7.704, 4.504, 8.423], [8.91, 9.937, 12.99], [3.753, 4.745, 12.35], [3.962, 6.274, 5.899], [1.108, 8.76, 8.009], [2.255, 8.027, 10.293], [6.443, 4.4, 7.392], [5.823, 9.786, 6.443], [7.312, 9.922, 5.854], [7.551, 8.417, 9.165], [1.628, 7.661, 5.673], [4.83, 5.393, 13.378], [6.774, 1.913, 10.916], [0.986, 2.712, 8.5], [5.941, 8.342, 9.0], [6.418, 5.698, 6.4], [5.719, 9.681, 8.071], [1.941, 10.315, 11.53], [0.243, 8.213, 12.089], [4.353, 1.982, 8.079], [0.433, 1.247, 6.017], [5.031, 0.62, 5.969], [8.786, 10.09, 6.407], [9.238, 8.796, 11.884], [5.564, 8.086, 10.575], [7.979, 7.754, 11.888], [1.553, 7.498, 8.911], [9.752, 8.802, 6.144], [9.444, 0.815, 5.555], [1.853, 4.984, 5.578], [2.663, 3.98, 11.454], [0.178, 5.16, 10.163], [6.557, 7.063, 11.434], [7.261, 0.518, 10.211], [7.536, 9.344, 16.23], [9.794, 0.767, 13.361], [5.335, 2.399, 10.372], [0.121, 3.906, 9.148], [8.699, 10.322, 8.022], [6.729, 5.704, 10.552], [4.098, 7.701, 16.689], [3.968, 6.236, 14.486], [0.33, 6.58, 9.414], [1.402, 1.705, 9.721], [2.088, 3.343, 7.512], [1.318, 4.897, 11.294], [8.202, 9.894, 9.462], [4.496, 3.14, 9.206], [7.784, 3.12, 10.584], [10.437, 1.399, 12.0], [5.295, 6.881, 6.543], [0.875, 2.291, 20.165], [7.796, 0.555, 25.8], [7.468, 9.305, 23.987], [4.755, 5.834, 21.635], [7.309, 0.617, 20.441], [0.827, 7.53, 22.147], [10.236, 0.56, 25.75], [4.939, 9.311, 23.791], [2.092, 8.983, 15.888], [2.144, 3.979, 20.348], [1.105, 4.055, 24.276], [2.545, 4.053, 25.802], [4.986, 7.559, 25.749], [8.941, 5.805, 25.376], [8.658, 2.322, 19.924], [7.796, 4.055, 25.805], [2.218, 2.305, 23.988], [10.0, 2.311, 21.648], [7.41, 7.562, 20.438], [10.319, 3.222, 17.775], [7.391, 4.095, 20.502], [6.058, 0.556, 22.142], [2.546, 0.554, 25.802], [8.804, 0.567, 21.826], [0.944, 9.278, 20.293], [0.846, 0.594, 22.101], [7.468, 2.306, 23.989], [3.69, 5.804, 25.377], [3.691, 9.303, 25.376], [6.355, 4.056, 24.277], [1.842, 2.048, 16.148], [9.994, 5.792, 21.669], [10.007, 9.357, 21.679], [2.218, 9.305, 23.988], [3.58, 4.121, 21.784], [6.103, 7.534, 22.122], [8.844, 4.007, 21.916], [0.856, 4.01, 22.1], [8.153, 3.704, 15.95], [6.075, 4.132, 22.129], [7.686, 6.294, 15.642], [3.563, 7.552, 21.852], [4.674, 2.286, 21.661], [1.104, 0.555, 24.277], [8.942, 2.305, 25.378], [10.236, 4.06, 25.746], [10.19, 2.312, 23.792], [8.851, 7.671, 21.839], [7.796, 7.555, 25.802], [1.106, 7.555, 24.274], [8.941, 9.305, 25.376], [2.545, 7.553, 25.8], [10.19, 9.314, 23.79], [10.189, 5.814, 23.791], [4.74, 9.292, 21.667], [2.018, 7.498, 18.294], [0.937, 5.772, 20.251], [2.057, 7.52, 20.458], [2.218, 5.803, 23.988], [2.088, 0.606, 20.331], [6.355, 7.555, 24.276], [3.55, 0.462, 21.8], [6.355, 0.554, 24.276], [6.15, 5.875, 20.132], [7.468, 5.804, 23.99], [10.237, 7.56, 25.747], [6.205, 9.329, 20.264], [3.691, 2.304, 25.378], [4.94, 2.311, 23.794], [4.986, 4.059, 25.749], [4.986, 0.556, 25.748], [4.939, 5.814, 23.792], [3.298, 9.236, 17.864], [5.936, 10.394, 15.772], [9.565, 0.698, 17.094], [0.207, 4.152, 15.184], [5.734, 4.192, 13.983], [6.657, 1.89, 12.54], [0.872, 0.218, 16.331], [7.573, 7.714, 18.31], [1.228, 3.677, 16.71], [9.102, 5.228, 14.957], [7.205, 5.838, 17.496], [3.496, 8.061, 14.754], [3.479, 5.903, 19.882], [6.146, 2.328, 20.295], [3.35, 2.258, 20.103], [0.42, 0.307, 14.414], [9.746, 5.957, 17.36], [1.935, 5.71, 16.39], [8.821, 1.85, 14.037], [4.82, 9.295, 14.47], [10.352, 6.85, 14.961], [8.472, 2.448, 17.724], [0.495, 7.048, 16.705], [8.725, 9.43, 19.831], [8.513, 9.511, 17.815], [2.45, 4.115, 18.237], [1.937, 0.191, 18.181], [3.496, 5.897, 17.797], [5.316, 5.414, 17.331], [3.485, 9.202, 19.888], [10.236, 8.824, 17.213], [2.322, 2.49, 12.019], [2.64, 8.263, 13.037], [7.456, 4.049, 18.436], [7.207, 2.902, 14.099], [8.606, 5.82, 20.173], [4.742, 10.443, 17.238], [7.417, 0.634, 18.273], [8.359, 4.502, 13.461]]}, "structure_after_r2SCAN": {"cell_angstrom": [10.5, 10.5, 31.0], "elements": "O Si O Si O O O Si Si Si Si O O O O O O O Si O O O O O O O O Si Si O O O Si Si Si Si O O O O O Si O Si Si O O Si O O O Si Si Si O O Si O O O O O O O O O O Si Si O O Si O O O Hf Hf O O O O Hf Hf O O Hf O O O Hf Hf O Hf O O O O O O Hf Hf Hf O Hf Hf O O O O O O O O O Hf Hf Hf O O O O Hf Hf O O O Hf O O Hf O Hf Hf O Hf O O O O Hf O O O O Zr Zr O O O O Zr O Nb Nb Zr Nb O O O O O O O O O Zr Nb O Nb O O Zr O O O O O O Nb O O O O", "tags": "000111001000100001110011001000101100001100001110000111111100111110111110122111221122221221111121112222111211111111122221222222111121212122122222111111111111111111111111111111111111111", "positions_angstrom": [[5.39, 8.342, 5.829], [2.246, 3.444, 5.913], [2.34, 6.485, 7.897], [1.762, 8.711, 11.689], [9.179, 5.218, 10.716], [6.626, 1.784, 15.623], [1.194, 2.421, 5.195], [0.856, 8.887, 6.411], [7.848, 4.604, 10.046], [4.861, 2.137, 6.528], [2.404, 6.354, 6.268], [0.125, 1.775, 7.52], [9.424, 9.502, 10.41], [1.341, 10.381, 5.974], [5.27, 7.155, 8.145], [6.27, 3.005, 6.539], [5.158, 4.375, 8.388], [3.204, 3.767, 9.925], [1.37, 1.329, 11.289], [5.754, 6.523, 12.715], [3.773, 2.955, 5.62], [7.704, 4.504, 8.423], [8.83, 9.922, 12.891], [3.742, 4.727, 12.313], [3.962, 6.274, 5.899], [1.108, 8.76, 8.009], [2.265, 8.03, 10.277], [6.443, 4.4, 7.392], [5.823, 9.786, 6.443], [7.312, 9.922, 5.854], [7.551, 8.395, 9.133], [1.628, 7.661, 5.673], [4.814, 5.357, 13.348], [6.768, 1.877, 10.902], [0.986, 2.712, 8.5], [5.941, 8.342, 9.0], [6.418, 5.698, 6.4], [5.719, 9.681, 8.071], [1.922, 10.321, 11.509], [0.248, 8.21, 12.073], [4.353, 1.982, 8.079], [0.433, 1.247, 6.017], [5.031, 0.62, 5.969], [8.786, 10.09, 6.407], [9.232, 8.757, 11.842], [5.583, 8.066, 10.576], [8.001, 7.68, 11.856], [1.553, 7.498, 8.911], [9.752, 8.802, 6.144], [9.444, 0.815, 5.555], [1.853, 4.984, 5.578], [2.642, 3.964, 11.436], [0.173, 5.161, 10.156], [6.563, 7.017, 11.414], [7.25, 0.475, 10.209], [7.308, 9.087, 16.01], [9.736, 0.727, 13.282], [5.336, 2.391, 10.364], [0.121, 3.906, 9.148], [8.699, 10.322, 8.022], [6.719, 5.656, 10.539], [4.013, 7.595, 16.626], [3.966, 6.225, 14.43], [0.326, 6.583, 9.416], [1.406, 1.703, 9.709], [2.088, 3.343, 7.512], [1.309, 4.896, 11.286], [8.202, 9.869, 9.448], [4.497, 3.136, 9.204], [7.792, 3.073, 10.556], [10.383, 1.393, 11.938], [5.295, 6.881, 6.543], [0.577, 2.058, 19.907], [7.499, 0.306, 25.531], [7.171, 9.056, 23.717], [4.475, 5.594, 21.381], [7.011, 0.36, 20.146], [0.528, 7.279, 21.881], [9.94, 0.311, 25.48], [4.642, 9.062, 23.521], [1.976, 8.827, 15.742], [1.846, 3.731, 20.098], [0.808, 3.806, 24.006], [2.248, 3.804, 25.533], [4.689, 7.31, 25.479], [8.644, 5.556, 25.106], [8.346, 2.022, 19.607], [7.499, 3.806, 25.535], [1.921, 2.056, 23.718], [9.682, 2.05, 21.368], [7.125, 7.278, 20.145], [9.994, 3.033, 17.468], [7.091, 3.828, 20.214], [5.781, 0.299, 21.853], [2.249, 0.305, 25.532], [8.496, 0.313, 21.553], [0.654, 9.027, 20.04], [0.538, 0.348, 21.841], [7.171, 2.057, 23.719], [3.393, 5.555, 25.107], [3.394, 9.054, 25.106], [6.058, 3.807, 24.007], [1.587, 1.914, 16.002], [9.71, 5.53, 21.391], [9.706, 9.104, 21.411], [1.921, 9.056, 23.718], [3.286, 3.894, 21.515], [5.821, 7.292, 21.847], [8.54, 3.735, 21.628], [0.551, 3.772, 21.828], [7.999, 3.858, 15.785], [5.783, 3.864, 21.852], [7.586, 6.291, 15.323], [3.274, 7.308, 21.633], [4.391, 2.051, 21.395], [0.807, 0.306, 24.007], [8.645, 2.056, 25.108], [9.94, 3.811, 25.476], [9.894, 2.063, 23.522], [8.558, 7.412, 21.54], [7.499, 7.306, 25.532], [0.808, 7.306, 24.004], [8.644, 9.056, 25.107], [2.248, 7.304, 25.53], [9.892, 9.065, 23.52], [9.892, 5.565, 23.521], [4.474, 9.045, 21.415], [1.803, 7.293, 18.046], [0.67, 5.539, 19.987], [1.784, 7.282, 20.23], [1.921, 5.554, 23.718], [1.802, 0.374, 20.132], [6.058, 7.306, 24.006], [3.272, 0.23, 21.576], [6.058, 0.305, 24.006], [5.878, 5.607, 19.882], [7.171, 5.555, 23.72], [9.94, 7.311, 25.477], [5.916, 9.053, 19.962], [3.394, 2.055, 25.108], [4.643, 2.062, 23.524], [4.689, 3.81, 25.479], [4.689, 0.307, 25.478], [4.642, 5.564, 23.522], [3.112, 9.087, 17.713], [5.873, 10.457, 15.971], [9.321, 0.462, 16.928], [0.029, 4.075, 14.927], [5.659, 4.114, 13.962], [6.64, 1.837, 12.527], [0.655, 0.062, 16.208], [7.413, 7.406, 18.034], [0.95, 3.541, 16.498], [9.043, 5.294, 14.685], [7.052, 5.546, 17.112], [3.507, 8.061, 14.677], [3.243, 5.721, 19.633], [5.842, 2.066, 20.005], [3.054, 2.02, 19.859], [0.38, 0.167, 14.258], [9.683, 5.786, 16.953], [1.838, 5.545, 16.116], [8.809, 1.806, 14.035], [4.766, 9.373, 14.563], [10.314, 6.812, 14.648], [8.138, 2.224, 17.372], [0.464, 6.928, 16.426], [8.448, 9.207, 19.558], [8.321, 9.208, 17.56], [2.17, 3.971, 18.015], [1.684, -0.004, 18.014], [3.333, 5.71, 17.567], [5.144, 5.225, 17.018], [3.191, 8.977, 19.714], [10.068, 8.626, 16.96], [2.28, 2.485, 12.018], [2.686, 8.26, 12.959], [7.136, 3.772, 18.154], [7.201, 2.902, 14.043], [8.342, 5.538, 19.882], [4.431, 10.451, 17.221], [7.063, 0.307, 17.923], [8.236, 4.376, 13.265]]}, "run_times": ["melt and quench of 2 cells with the learned potential PET-MAD, 64 runs (183 atoms): 2,606 to 5,944 s each on 4 vCPUs (AMD EPYC, Intel Xeon).", "r²SCAN relaxation, 127 runs (183 atoms): 111 to 763 s each on 16 vCPUs (AMD EPYC, Intel Xeon).", "HSE06 single point, 4 runs (183 atoms): 611 to 882 s each on 16 vCPUs (AMD EPYC, Intel Xeon)."]}